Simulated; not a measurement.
{"formula": "CePuO4", "space_group": "R-3m", "property": "magnetic ordering temperature, exchange couplings and magnons", "method": {"name": "r²SCAN+U (U = 1 eV on Ce and 1 eV on Pu) fit to collinear orders' energies, with a classical Monte Carlo", "program": "The DFT code and UppASD 6.0.2", "known_error": "Our tests had too few crystals with such spins to give its error."}, "notes": ["These values belong to the calculated collinear order, which may well not be the real one, and another order would have others.", "The couplings are from the energies of collinear orders, with the relaxed crystal held. 16 runs were made, in cells of up to 24 atoms. The k-meshes have 30 to 100 points.", "The Curie–Weiss temperature is much rougher than an ordering temperature, and can have the wrong sign where couplings compete.", "With the same couplings, quantum spins S would have mean-field and Curie–Weiss temperatures (S + 1)/S times as large as these classical ones.", "With a U the couplings and magnons may still be too strong. Classical spins order too low, which can hide that in the temperature.", "The remaining notes are on the crystal's structure and ground state.", "In our tests on UO₂, CeO₂ and CeF₃, the gap in r²SCAN+U was about 1 to 3 eV too narrow (against the measured gaps in Chen and Kaltsoyannis, J. Phys. Chem. C 126, 11426, 2022; Lukens et al., Chemical Science, 2023; and Itoh et al., Journal of Luminescence, 2009).", "With spin–orbit coupling a gap in r²SCAN+U is usually too narrow, so it needn't be nearer the real one than the gap without.", "r²SCAN+U can choose the wrong magnetic order, or give one to a crystal that really has none."], "caution": "Some of these results are doubtful; see the notes after them.", "values": {"curie_temperature_K": null}, "structure": {"cell": {"a": 3.827, "c": 18.869}, "sites": [["Ce", "3a", 0, 0, 0], ["Pu", "3b", 0, 0, 0.5], ["O", "6c", 0, 0, 0.1266], ["O", "6c", 0, 0, 0.3752]], "relaxed_in": "r²SCAN+U (U = 1 eV on Ce and 1 eV on Pu)", "starting_structure": "a calculated one from the Alexandria database"}, "ground_state": {"method": "r²SCAN+U", "program": "dft", "energy_above_hull_meV_per_atom": 0, "magnetic_order": "ferromagnetic", "kind_of_order_is_decided_in_this_method": false}, "notes_on_the_results": {"notes": ["Because of the f moments of Pu, none of the figures below is given as a value.", "They are fitted to E = −Σ J e·e over pairs of unit vectors, so a positive J favours parallel spins. There are 5 couplings, out to 7.7 Å, which take in those of longer bonds. The fit misses the energies by 0.01 meV per spin, where those energies span 9.0 meV per spin. The spins are Pu 4.0 μB, by the orders' net moments. Spin–orbit coupling is left out, and the functional describes the f moments of Pu badly, so what follows may be far from the truth.", "The chief couplings in meV, each with the first atom's number of such neighbours: Pu–Pu +2.15 (6 at 3.83 Å), +0.02 (6 at 6.63 Å), −0.02 (6 at 6.67 Å), +0.06 (6 at 7.65 Å), +0.04 (6 at 7.69 Å).", "All of one atom's couplings add up to: Pu +13.5 meV.", "In the model this order is stable against every small turn, so no spiral, canting or other order lies lower.", "In a classical Monte Carlo (UppASD) it orders at 31 K, against 52 K in mean field. In one direction its order has next to no stiffness, since its layers or chains are hardly coupled or since couplings cancel, and a lone layer or chain of such spins never quite orders. So the Monte Carlo's figure is only an estimate: the temperature at which the order spreads across the finite sample that was simulated, or across one of its layers. Whether and where the real crystal orders would depend on its anisotropy and on quantum fluctuations, which are left out. The Curie–Weiss temperature is +52 K for these classical spins.", "Magnons, by UppASD's linear spin-wave theory without anisotropy: their band is 10.0 meV wide, and the stiffness D of ħω = Dq² is 10 meV Å², the geometric mean of three principal values that run from 1.4 to 27. That is an exchange stiffness A of 0.20 pJ/m.", "The remaining notes are on the crystal's structure and ground state.", "The ground state's moments on plutonium are the spins alone, without the orbital moments that spin–orbit coupling brings. The real moments on plutonium, and their order, may be quite different, or they may vanish.", "The magnetic order is undecided, since the lowest states are too close to rank with confidence.", "The gap depends on the order: in r²SCAN+U and on the same k-points, another state, with opposed spins and no net moment, has a gap that is 0.14 eV wider."]}, "run_times": {"this_property": ["r²SCAN+U single point, 10 runs (spin-polarised): from 49 s (12 atoms, 100 k-points) to 5.1 min (24 atoms, 30 k-points) on 4 vCPUs (Intel Xeon), summing to 23 min.", "r²SCAN+U single point, 6 runs (24 atoms, 36 k-points, spin-polarised): 37 to 72 s each on 16 vCPUs (Intel Xeon), summing to 5.4 min.", "UppASD, classical Heisenberg Monte Carlo temperature scan with the model's ground state and spin waves (1 spin and 15 couplings per cell, supercells of some thousands of spins): 23 s on 16 vCPUs (AMD EPYC).", "Together these used 3.1 vCPU-hours."]}}